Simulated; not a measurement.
{"material": "amorphous Ga₀.₅Y₀.₅O₀.₉₁N₀.₃₉ on 4H-SiC", "family": "amorphous insulators on GaN and silicon carbide", "design": {"channel": "4H-SiC", "host": "Ga", "guest": "Y", "share": 0.5, "nitrogen": 0.3}, "what": "one cell of amorphous Ga₀.₅Y₀.₅O₀.₉₁N₀.₃₉", "formula": "Ga25Y25N20O45", "method": "Quenched from the melt with the learned potential PET-MAD, which also gave the vibrations, and relaxed with its cell in r²SCAN (our DFT code). The gap with vibrations is from one snapshot, so its difference from the gap at rest is noisy. A gap is at Γ. It passes over one filled level for every 20 anions, and up to as many empty ones that are spread over fewer than ten atoms. The optical permittivity is from r²SCAN in VASP.", "check_against_measurements": {"summary": "Barriers for holes were compared with 18 photoemission values from three groups, mostly of simple oxides on GaN. A change of insulator within one group's values was 0.63 eV off, against 1.03 eV for predicting no change, but among the metal oxides alone it was hardly better than predicting no change. Barriers for electrons failed the same check (1.6 eV off, no better than no change), and oxynitrides, the interface's own dipole and the other properties are unchecked.", "properties": {"barrier for holes": {"bar": "missed, with an error in a change of 0.63 eV, where 0.5 was allowed and predicting no change gives 1.03", "least_change_taken_as_resolved": "0.65 eV"}}, "failed": {"barrier for electrons": "an error in a change of 1.63 eV, against a bar of 0.50 and 1.60 for predicting no change"}}, "known_limit": "Against 12 measured cases on GaN and SiC, ten of this method's conduction edges were within about 0.8 eV, as often high as low. MgO's was about 3 eV too low, and that of an oxide of Al and Ti 1.5 eV too high. So a change in the barrier for electrons between insulators was no better than predicting none.", "caveats": ["By our own rule, a cell is partly crystallised if its cations' strongest Bragg peak is over half a perfect crystal's. Glassy ones have 0.15 to 0.4 of it, and some lie between.", "The hybrid's gaps of these glasses can miss those of real films by about 2 eV either way. Silica's is 9.9 eV against a measured 8.9 (Afanas'ev and Stesmans, 2000), and MgO's barriers on GaN are 2.3 eV for holes and 0.1 for electrons, against a measured 1.2 and 2.8 (Supardan and colleagues, 2019)."], "quench_ps": 14.4, "partly_crystallised": false, "density_g_cm3": 5.039, "optical_permittivity_zz": 4.223, "gap_ev": {"r2scan": 2.612, "hse06": 3.464, "dielectric_dependent_pbe0": 4.079, "dielectric_dependent_pbe0_with_vibrations": 3.991}, "cations": {"Ga": {"anions_around": 4.0, "median_bond_angstrom": 1.893}, "Y": {"anions_around": 6.12, "median_bond_angstrom": 2.318}}, "largest_force_left_ev_angstrom": 0.034, "structure_from_learned_potential": {"lattice_angstrom": [[11.794, 0.0, 0.0], [0.0, 11.794, 0.0], [0.0, 0.0, 11.794]], "sites_fractional": [["Y", 0.8719, 0.6932, 0.3004], ["Ga", 0.5748, 0.9809, 0.8714], ["Ga", 0.4906, 0.2805, 0.9151], ["Ga", 0.7396, 0.5473, 0.1147], ["Ga", 0.7023, 0.7404, 0.7549], ["O", 0.0631, 0.255, 0.4733], ["O", 0.9505, 0.5278, 0.4046], ["N", 0.571, 0.3757, 0.8113], ["Y", 0.9621, 0.425, 0.0961], ["Y", 0.0488, 0.1538, 0.9498], ["O", 0.2606, 0.8016, 0.0082], ["N", 0.4013, 0.4549, 0.6441], ["Ga", 0.33, 0.8111, 0.8705], ["O", 0.8176, 0.0345, 0.712], ["O", 0.3599, 0.5069, 0.0356], ["O", 0.0764, 0.3427, 0.9768], ["O", 0.0802, 0.7095, 0.3136], ["O", 0.4712, 0.5492, 0.3292], ["O", 0.5653, 0.2905, 0.2982], ["Ga", 0.7676, 0.0874, 0.038], ["O", 0.0476, 0.7443, 0.9731], ["Y", 0.4793, 0.6064, 0.1313], ["Ga", 0.0778, 0.6101, 0.4405], ["Ga", 0.9635, 0.1887, 0.3726], ["Y", 0.8699, 0.9132, 0.8546], ["Y", 0.2223, 0.1059, 0.2314], ["Y", 0.729, 0.4828, 0.8505], ["N", 0.5605, 0.0344, 0.3544], ["O", 0.4439, 0.2437, 0.0599], ["Ga", 0.9183, 0.6586, 0.9744], ["O", 0.2533, 0.9893, 0.3727], ["Y", 0.0514, 0.4172, 0.806], ["Ga", 0.9434, 0.6579, 0.666], ["O", 0.6122, 0.4362, 0.5221], ["O", 0.5044, 0.749, 0.4275], ["N", 0.7288, 0.1229, 0.1847], ["N", 0.215, 0.5235, 0.4239], ["Y", 0.528, 0.1339, 0.1963], ["N", 0.6877, 0.9034, 0.5038], ["Y", 0.3715, 0.5126, 0.8504], ["O", 0.0333, 0.0717, 0.297], ["Ga", 0.1042, 0.8955, 0.0073], ["N", 0.6109, 0.8773, 0.746], ["Ga", 0.7641, 0.2062, 0.5487], ["Y", 0.7486, 0.296, 0.2576], ["N", 0.7717, 0.287, 0.6942], ["O", 0.4285, 0.9291, 0.9109], ["O", 0.4065, 0.2232, 0.5068], ["N", 0.6242, 0.1347, 0.5959], ["Y", 0.1543, 0.6813, 0.1332], ["Ga", 0.6226, 0.2296, 0.738], ["O", 0.426, 0.9607, 0.5438], ["O", 0.3075, 0.7091, 0.5583], ["O", 0.1267, 0.4874, 0.1633], ["O", 0.653, 0.6232, 0.2224], ["O", 0.9543, 0.302, 0.2542], ["Ga", 0.6733, 0.9849, 0.6423], ["Y", 0.8016, 0.4717, 0.5318], ["O", 0.6392, 0.5792, 0.9991], ["O", 0.3326, 0.3078, 0.8727], ["N", 0.2191, 0.1046, 0.6446], ["O", 0.1988, 0.1704, 0.0599], ["O", 0.9069, 0.8484, 0.4225], ["N", 0.8427, 0.7795, 0.6676], ["N", 0.376, 0.0165, 0.1416], ["Y", 0.234, 0.5281, 0.6156], ["Y", 0.0848, 0.899, 0.3403], ["O", 0.1799, 0.01, 0.9089], ["Ga", 0.2663, 0.0083, 0.5244], ["Ga", 0.1714, 0.9897, 0.7512], ["Ga", 0.5542, 0.4842, 0.6645], ["N", 0.0199, 0.2143, 0.7639], ["O", 0.3264, 0.7202, 0.2042], ["O", 0.2558, 0.289, 0.257], ["Y", 0.4656, 0.3804, 0.4223], ["O", 0.0252, 0.9313, 0.7453], ["O", 0.7704, 0.3967, 0.1076], ["Ga", 0.3743, 0.8608, 0.1174], ["Y", 0.1206, 0.3876, 0.3362], ["Ga", 0.604, 0.6306, 0.3755], ["Y", 0.3332, 0.6668, 0.3804], ["O", 0.5099, 0.7837, 0.0918], ["N", 0.8845, 0.6185, 0.1248], ["O", 0.7705, 0.84, 0.225], ["Y", 0.4431, 0.795, 0.6571], ["O", 0.916, 0.5092, 0.9179], ["N", 0.0793, 0.6663, 0.594], ["N", 0.704, 0.9617, 0.9678], ["O", 0.1963, 0.5308, 0.8053], ["O", 0.7977, 0.74, 0.9024], ["O", 0.8646, 0.0985, 0.4697], ["N", 0.267, 0.8612, 0.7311], ["Ga", 0.5403, 0.8994, 0.4307], ["Ga", 0.5093, 0.11, 0.4869], ["Ga", 0.1, 0.2174, 0.6238], ["Y", 0.3468, 0.0896, 0.9692], ["N", 0.5297, 0.1382, 0.8392], ["O", 0.1265, 0.8809, 0.1617], ["O", 0.9703, 0.9816, 0.9918], ["O", 0.8505, 0.1765, 0.9364], ["N", 0.7456, 0.6386, 0.4425], ["N", 0.6609, 0.5937, 0.7146], ["O", 0.8019, 0.3087, 0.437], ["Ga", 0.771, 0.7724, 0.5192], ["Ga", 0.1789, 0.7847, 0.6241], ["O", 0.1786, 0.3523, 0.6556], ["O", 0.9106, 0.5094, 0.6867], ["Ga", 0.8648, 0.1863, 0.7734], ["Y", 0.6892, 0.7963, 0.0673], ["Y", 0.2544, 0.3521, 0.0727], ["Y", 0.9408, 0.9493, 0.5839], ["Y", 0.3444, 0.2693, 0.6842], ["Y", 0.7619, 0.9872, 0.3309], ["O", 0.1278, 0.9057, 0.5318], ["O", 0.4134, 0.6912, 0.8127]]}, "structure_after_r2scan": {"lattice_angstrom": [[11.774, 0.059, 0.035], [0.059, 11.695, -0.032], [0.035, -0.032, 11.883]], "sites_fractional": [["Y", 0.8756, 0.6873, 0.2967], ["Ga", 0.578, 0.9761, 0.8739], ["Ga", 0.4899, 0.2855, 0.9205], ["Ga", 0.7334, 0.5398, 0.1087], ["Ga", 0.7062, 0.7358, 0.7503], ["O", 0.0681, 0.2464, 0.4723], ["O", 0.9536, 0.53, 0.4018], ["N", 0.5623, 0.3776, 0.8115], ["Y", 0.9584, 0.4164, 0.0952], ["Y", 0.0514, 0.1498, 0.9461], ["O", 0.2599, 0.8043, 0.0108], ["N", 0.3996, 0.4601, 0.6456], ["Ga", 0.3258, 0.8102, 0.8707], ["O", 0.8148, 0.0319, 0.7208], ["O", 0.3295, 0.5308, 0.0386], ["O", 0.0756, 0.3401, 0.974], ["O", 0.0829, 0.7131, 0.2993], ["O", 0.4747, 0.5506, 0.3276], ["O", 0.5685, 0.2977, 0.3018], ["Ga", 0.7667, 0.0877, 0.0393], ["O", 0.0521, 0.7369, 0.9971], ["Y", 0.4782, 0.6056, 0.125], ["Ga", 0.0826, 0.6138, 0.4288], ["Ga", 0.9472, 0.1929, 0.3913], ["Y", 0.8698, 0.9105, 0.8564], ["Y", 0.2332, 0.0946, 0.216], ["Y", 0.7306, 0.4736, 0.8461], ["N", 0.5616, 0.0456, 0.3589], ["O", 0.442, 0.2577, 0.0645], ["Ga", 0.9202, 0.6539, 0.9779], ["O", 0.2385, 0.0068, 0.3738], ["Y", 0.0503, 0.415, 0.8031], ["Ga", 0.95, 0.6574, 0.6596], ["O", 0.6163, 0.4231, 0.5313], ["O", 0.5061, 0.7592, 0.4073], ["N", 0.7268, 0.1243, 0.1848], ["N", 0.2187, 0.523, 0.4156], ["Y", 0.5309, 0.141, 0.1995], ["N", 0.6892, 0.9051, 0.5045], ["Y", 0.3626, 0.516, 0.8496], ["O", 0.9653, 0.0528, 0.3176], ["Ga", 0.1089, 0.8945, 0.0159], ["N", 0.6137, 0.8746, 0.7457], ["Ga", 0.7583, 0.2124, 0.562], ["Y", 0.7504, 0.2962, 0.2607], ["N", 0.7676, 0.2905, 0.7082], ["O", 0.4273, 0.9276, 0.9006], ["O", 0.4043, 0.23, 0.5091], ["N", 0.6187, 0.1372, 0.6059], ["Y", 0.1749, 0.6546, 0.1229], ["Ga", 0.6189, 0.2288, 0.747], ["O", 0.4225, 0.9628, 0.5417], ["O", 0.316, 0.7107, 0.5558], ["O", 0.121, 0.4772, 0.1633], ["O", 0.6503, 0.629, 0.212], ["O", 0.954, 0.299, 0.2588], ["Ga", 0.675, 0.9851, 0.6437], ["Y", 0.8004, 0.477, 0.5329], ["O", 0.63, 0.5625, 0.9952], ["O", 0.3313, 0.3106, 0.8746], ["N", 0.2219, 0.1052, 0.6483], ["O", 0.2028, 0.1696, 0.0517], ["O", 0.9072, 0.8388, 0.4272], ["N", 0.844, 0.7762, 0.6646], ["N", 0.389, 0.0181, 0.1339], ["Y", 0.2313, 0.528, 0.6092], ["Y", 0.0778, 0.9044, 0.3376], ["O", 0.1847, 0.0083, 0.9068], ["Ga", 0.2639, 0.0141, 0.523], ["Ga", 0.1716, 0.9886, 0.7514], ["Ga", 0.5536, 0.4823, 0.6681], ["N", 0.0193, 0.2123, 0.7623], ["O", 0.3313, 0.7247, 0.2036], ["O", 0.2524, 0.2832, 0.2499], ["Y", 0.4695, 0.3859, 0.4272], ["O", 0.0256, 0.9295, 0.7468], ["O", 0.7678, 0.3882, 0.1081], ["Ga", 0.379, 0.8611, 0.115], ["Y", 0.1207, 0.3796, 0.3349], ["Ga", 0.6053, 0.64, 0.3637], ["Y", 0.3371, 0.6702, 0.3785], ["O", 0.5123, 0.7803, 0.0817], ["N", 0.8753, 0.611, 0.1226], ["O", 0.7771, 0.8406, 0.2259], ["Y", 0.4418, 0.8031, 0.6615], ["O", 0.9147, 0.5051, 0.9156], ["N", 0.083, 0.6693, 0.5824], ["N", 0.7057, 0.9587, 0.9713], ["O", 0.1908, 0.5353, 0.7986], ["O", 0.8016, 0.7361, 0.9036], ["O", 0.8614, 0.1022, 0.5034], ["N", 0.2649, 0.8573, 0.7312], ["Ga", 0.5448, 0.907, 0.43], ["Ga", 0.5088, 0.1159, 0.4919], ["Ga", 0.1009, 0.2155, 0.6242], ["Y", 0.352, 0.0906, 0.9613], ["N", 0.5321, 0.138, 0.8518], ["O", 0.1386, 0.9294, 0.165], ["O", 0.9738, 0.9757, 0.9898], ["O", 0.8532, 0.1743, 0.9386], ["N", 0.7429, 0.6371, 0.4363], ["N", 0.6704, 0.5861, 0.7093], ["O", 0.8095, 0.3039, 0.4421], ["Ga", 0.7748, 0.7719, 0.5142], ["Ga", 0.1826, 0.7854, 0.6179], ["O", 0.1785, 0.3522, 0.6539], ["O", 0.9202, 0.5069, 0.6792], ["Ga", 0.8644, 0.184, 0.7769], ["Y", 0.6946, 0.7938, 0.071], ["Y", 0.2513, 0.3496, 0.0721], ["Y", 0.9415, 0.9476, 0.5874], ["Y", 0.3452, 0.2718, 0.6853], ["Y", 0.7777, 0.9897, 0.3312], ["O", 0.129, 0.908, 0.529], ["O", 0.4134, 0.6905, 0.8136]]}, "run_times": ["r²SCAN and HSE06 on the channel's crystal in our DFT code (8 atoms): 8 s on 16 vCPUs (Intel Xeon).", "melt, quench and vibrations of the glass with PET-MAD, 6 runs (115 atoms): 844 to 1,939 s each on 4 vCPUs (AMD EPYC, Intel Xeon).", "r²SCAN relaxation of the glass in our DFT code, 6 runs (115 atoms): 233 to 443 s each on 16 vCPUs (Intel Xeon).", "levels of the glass in our DFT code, once with HSE06 and twice with dielectric-dependent PBE0, 6 runs (115 atoms): 599 to 1,135 s each on 16 vCPUs (Intel Xeon).", "melt and quench of the insulator on the channel with PET-MAD, 10 runs (289 atoms): 1,073 to 1,561 s each on 16 vCPUs (AMD EPYC).", "r²SCAN relaxation of the stack in our DFT code, 10 runs (385 atoms): 336 to 670 s each on 16 vCPUs (Intel Xeon)."]}